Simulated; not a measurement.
{"film": "amorphous Ga–Zn oxide (Ga:Zn = 5:1)", "defect": "two H in an oxygen vacancy", "method": "Plane-wave PAW DFT in VASP 6.6.1, with the potentials In_d, Ga_d_GW, Zn, O and H, at 450 eV, in a periodic amorphous cell of about 72 metal atoms, made self-consistent at the one k-point (¼, ¼, ¼). Each run begins with a rough one in PBEsol, which in a charged cell gives a BRMIX warning, as it starts from neutral atoms. Every run is a single point at a structure that r²SCAN relaxed in our DFT code, in a cell that a learned potential had quenched. A defect's structure is a minimum from a search about one site. It needn't be the lowest there, nor its charge the stable one. The cell has one defect for about 100 O, and a uniform background cancels any charge. Its O are matched to the perfect film's by the least movement, which also names any vacant site, and a distance from the defect is from the nearest of that site and its H. r²SCAN and LAK are meta-GGAs, and HSE06 is a screened hybrid. A hyperfine coupling, as ESR or ENDOR sees it, is between the cell's one unpaired electron and a nucleus, with the atoms at rest, scalar relativity and no spin–orbit coupling. It has an isotropic (Fermi contact) part and a dipolar one, and its principal values include both. The core's polarisation is included for O, and left out for the metals. The nuclear g-factors are 5.586 for ¹H, −0.758 for ¹⁷O, 1.231 for ¹¹⁵In, 1.344 for ⁶⁹Ga and 0.350 for ⁶⁷Zn, from PySCF's table. An atom's spin is that within its own sphere, so the atoms' spins add up to less than one, and H's small sphere holds only about 37% of a neutral H atom's. The spread is the share of the atoms over which the spin lies, by the participation ratio of their spins' sizes. The pattern's standard deviation is that in field of all the ESR lines together, resolved splittings included, from the couplings of all the cell's In, Ga and H, taken as those isotopes, over all directions, at a g of 2 and in a much greater field. It isn't one line's width, and where one nucleus gives most of it, ESR may see separate lines. In, Ga and Zn count as bonded to O within 2.65, 2.35 and 2.5 Å, and to H within 2.45, 2.2 and 2.25, and H to O within 1.3.", "film's_making": "The film is modelled by 8 cubic, periodic and stoichiometric cells of 174 atoms, with no surface and no hydrogen of their own. A learned potential cooled each from a melt, at 10 K/ps from 1,900 to 700 K, at no pressure. r²SCAN relaxed the cells to zero pressure, though a cube keeps a shear stress of about 1 GPa, and aged them: it put a vacancy (neutral, and +2) or a proton at each O, or a hydride beside each metal atom, relaxed, undid that and relaxed again, and kept any form that was over 0.04 eV lower with no O–O or metal–metal bond. A wider search can still find lower ones. A sputtered or ALD film isn't made so, and its structure may differ.", "known_errors": "Such a form is almost never the stable one, and many sites have none. Of about 2,100, 99% lay over the mean of the two neighbouring charges in HSE06, and a neutral H atom by 1.7 to 3.2 eV. In eight small radicals in r²SCAN, each element's largest principal values were on average within 3% of those of PySCF with all electrons. In another, whose spin lies in a p orbital of O, r²SCAN's isotropic part there was 50% too large, and HSE06's 4%. At a Zn with spin in its d shell, the core's term that is left out can exceed the isotropic coupling. In six defects' cells in r²SCAN, four k-points moved the largest isotropic coupling by at most 3%, though in three the gap closed, so a larger cell, which wasn't tried, might not hold the electron so. LAK's and HSE06's values are at r²SCAN's structure, and would differ at their own. No second code has repeated a film.", "lab_check": "Against the largest principal values at ten nuclei, of interstitial Zn in ZnSe, H in CaF₂, muonium in MgO and the radicals ZnH, GaO and InO, HSE06's median miss was 5%, with eight within 30%, which passes our bars of 15% and three quarters. r²SCAN's was 5%, and LAK's 6%. But the only Ga and In among them, in GaO and InO, were 46 and 68% too small in HSE06, 30 and 44% in r²SCAN, and 10 and 12% in LAK. We found no measured coupling of a vacancy, or in a film.", "series": "Hyperfine couplings: pairs of H in oxygen vacancies in amorphous Ga–Zn oxide (Ga:Zn = 5:1)", "cell": {"name": "cell 5, site 133", "atoms_with_no_defect": "Ga60 Zn12 O102", "side_Å": 12.83, "film's_density_g/cm³": 5.2}, "charge": "+1", "hydrogen_is": "two H on metals", "metals_about_the_vacant_site_in_the_perfect_film": "Ga2Zn", "about_this_form": ["This form is a minimum in r²SCAN, but not in HSE06. Relaxing it in HSE06 in our DFT code led to another structure, with a move of 2.2 Å and a formation energy about 0.6 eV lower. All values here, HSE06's included, are at r²SCAN's structure."], "electrons": "one fewer than O²⁻, OH⁻, H⁻ and H₂ need, as with a neutral H atom or a hole on O", "energy_over_the_mean_of_the_two_neighbouring_charges'_forms_in_HSE06_in_dft,_which_is_positive_if_this_form_is_never_the_stable_one_eV": 2.1, "spin's_spread": {"r²SCAN": 0.03, "LAK": 0.031, "HSE06": 0.027}, "atom_with_the_most_spin_in_its_sphere": {"r²SCAN": "H 173", "LAK": "H 173", "HSE06": "H 173"}, "nuclei,_which_are_any_H_and_the_atoms_with_the_most_spin_or_contact_density": [{"nucleus": "¹H of atom 173", "neighbours_(and_how_many_O_each_metal_has)": "Zn at 1.74 Å (4 O), Ga at 2.03 Å (3 O); nearest O at 2.48 and 2.61 Å; H at 1.82 Å", "spin_in_s,_p_and_d": {"r²SCAN": "0.246 0.001 0.000", "LAK": "0.248 0.001 0.000", "HSE06": "0.262 0.001 0.000"}, "isotropic_coupling_MHz": {"r²SCAN": 953, "LAK": 955, "HSE06": 997}, "principal_values_MHz": {"r²SCAN": [949, 953, 956], "LAK": [951, 956, 958], "HSE06": [994, 998, 1000]}}, {"nucleus": "¹H of atom 174", "neighbours_(and_how_many_O_each_metal_has)": "Ga at 1.61 Å (3 O); nearest O at 2.54 and 2.57 Å; H at 1.82 Å", "spin_in_s,_p_and_d": {"r²SCAN": "0.087 0.000 0.000", "LAK": "0.088 0.000 0.000", "HSE06": "0.085 0.000 0.000"}, "isotropic_coupling_MHz": {"r²SCAN": 340, "LAK": 343, "HSE06": 327}, "principal_values_MHz": {"r²SCAN": [336, 339, 346], "LAK": [339, 342, 349], "HSE06": [322, 326, 334]}}, {"nucleus": "⁶⁷Zn of atom 69", "neighbours": "O at 1.90, 1.93, 1.95 and 2.36 Å; H at 1.74 Å; nearest metal Ga at 2.96 Å", "from_the_defect_Å": 1.74, "in_the_perfect_film": "O at 1.89, 1.96, 2.02 and 2.02 Å; nearest metal Ga at 2.75 Å", "moved_from_there_Å": 0.37, "spin_in_s,_p_and_d": {"r²SCAN": "-0.008 0.024 0.071", "LAK": "-0.010 0.022 0.075", "HSE06": "-0.006 0.028 0.060"}, "isotropic_coupling_MHz": {"r²SCAN": -42.6, "LAK": -47.5, "HSE06": -34.9}, "principal_values_MHz": {"r²SCAN": [-16.7, -52.9, -58.2], "LAK": [-20.8, -58.0, -63.7], "HSE06": [-10.1, -45.2, -49.4]}}, {"nucleus": "¹⁷O of atom 116", "neighbours_(and_how_many_O_each_metal_has)": "Ga at 1.87 Å (5 O), Zn at 1.93 Å (4 O), Zn at 2.10 Å (4 O)", "from_the_defect_Å": 2.51, "in_the_perfect_film": "Ga at 1.88 Å (5 O), Ga at 2.01 Å (5 O), Zn at 2.02 Å (4 O), Zn at 2.30 Å (4 O)", "moved_from_there_Å": 0.27, "spin_in_s,_p_and_d": {"r²SCAN": "0.002 0.060 0.000", "LAK": "0.002 0.062 0.000", "HSE06": "0.002 0.057 0.000"}, "isotropic_coupling_MHz": {"r²SCAN": -13.9, "HSE06": -11.9}, "principal_values_MHz": {"r²SCAN": [-1.9, -2.1, -37.7], "LAK": [-5.2, -5.3, -40.0], "HSE06": [-0.4, -0.7, -34.5]}}, {"nucleus": "¹⁷O of atom 155", "neighbours_(and_how_many_O_each_metal_has)": "Ga at 1.82 Å (4 O), Zn at 1.90 Å (4 O), Zn at 1.92 Å (4 O)", "from_the_defect_Å": 2.69, "in_the_perfect_film": "Ga at 1.82 Å (4 O), Zn at 1.89 Å (4 O), Zn at 1.91 Å (4 O)", "moved_from_there_Å": 0.04, "spin_in_s,_p_and_d": {"r²SCAN": "0.003 0.055 0.000", "LAK": "0.003 0.057 0.000", "HSE06": "0.003 0.048 0.000"}, "isotropic_coupling_MHz": {"r²SCAN": -20.2, "HSE06": -18.4}, "principal_values_MHz": {"r²SCAN": [-9.1, -9.3, -42.3], "LAK": [-11.9, -12.0, -44.1], "HSE06": [-8.6, -8.7, -37.8]}}, {"nucleus": "⁶⁹Ga of atom 56", "neighbours": "O at 1.88, 1.88 and 1.94 Å; H at 1.61 and 2.03 Å; nearest metal Ga at 3.00 Å", "from_the_defect_Å": 1.61, "in_the_perfect_film": "O at 1.81, 1.88, 1.89 and 1.96 Å; nearest metal Ga at 3.03 Å", "moved_from_there_Å": 0.07, "spin_in_s,_p_and_d": {"r²SCAN": "-0.010 0.000 0.022", "LAK": "-0.010 -0.001 0.021", "HSE06": "-0.010 0.001 0.022"}, "isotropic_coupling_MHz": {"r²SCAN": -187, "LAK": -200, "HSE06": -190}, "principal_values_MHz": {"r²SCAN": [-160, -197, -204], "LAK": [-173, -210, -218], "HSE06": [-161, -200, -207]}}, {"nucleus": "⁶⁹Ga of atom 4", "neighbours": "O at 1.87, 1.89, 1.99, 2.04 and 2.09 Å; nearest metal Ga at 2.80 Å", "from_the_defect_Å": 2.22, "in_the_perfect_film": "O at 1.88, 1.91, 1.92, 1.99 and 2.04 Å; nearest metal Zn at 2.75 Å", "moved_from_there_Å": 0.37, "spin_in_s,_p_and_d": {"r²SCAN": "-0.001 0.000 0.001", "LAK": "-0.001 0.000 0.000", "HSE06": "-0.001 0.000 0.000"}, "isotropic_coupling_MHz": {"r²SCAN": -11.3, "LAK": -16.6, "HSE06": -11.2}, "principal_values_MHz": {"r²SCAN": [-8.3, -12.4, -13.3], "LAK": [-13.3, -17.7, -18.7], "HSE06": [-8.4, -12.1, -13.0]}}, {"nucleus": "⁶⁹Ga of atom 36", "neighbours": "O at 1.82, 1.82, 1.88 and 1.88 Å; nearest metal Ga at 3.03 Å", "from_the_defect_Å": 3.62, "in_the_perfect_film": "O at 1.82, 1.84, 1.88 and 1.88 Å; nearest metal Ga at 2.97 Å", "moved_from_there_Å": 0.08, "spin_in_s,_p_and_d": {"r²SCAN": "0.000 0.000 0.001", "LAK": "-0.001 0.000 0.001", "HSE06": "0.000 0.000 0.000"}, "isotropic_coupling_MHz": {"r²SCAN": -8.4, "LAK": -11.0, "HSE06": -7.0}, "principal_values_MHz": {"r²SCAN": [-7.5, -8.4, -9.3], "LAK": [-10.1, -11.1, -11.8], "HSE06": [-6.3, -6.9, -7.7]}}], "ESR_pattern's_standard_deviation_mT": {"whole": {"r²SCAN": 19.6, "LAK": 19.9, "HSE06": 20.3}, "without_the_nucleus_that_adds_most": {"r²SCAN": 9.7, "LAK": 10.2, "HSE06": 9.6}}, "run_times": ["r²SCAN single point with spin, and hyperfine couplings, in VASP (175 atoms): 1,360 s on 16 vCPUs (AMD EPYC).", "LAK single point with spin, and hyperfine couplings, in VASP (175 atoms): 1,414 s on 16 vCPUs (Intel Xeon).", "HSE06 single point with spin, and hyperfine couplings, in VASP (175 atoms): 3,975 s on 32 vCPUs (AMD EPYC)."]}